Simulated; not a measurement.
{"formula": "CrRhTiO6", "space_group": "P4_2nm", "property": "plasma frequency and Fermi velocity", "method": {"name": "r²SCAN+U (U = 1 eV on Cr and 1.4 eV on Ti)", "program": "The DFT code and BoltzTraP2 26.3.1", "known_error": "In our tests on 28 metals, its plasma frequencies missed the measured ones by 13% in the median and were mostly too high, most of all in the magnets Fe and FeSn, at 1.7 and 2.6 times the measured."}, "notes": ["BoltzTraP2 interpolated the bands from 1800 irreducible k-points. The sums over the Fermi surface are at 300 K, without spin–orbit coupling. The plasma frequency is Drude's, unscreened. All electrons are taken to have one mean free path λ, which isn't calculated. Correlations that make electrons heavier are left out.", "These figures depend on the U, and this method can leave a real Mott insulator metallic.", "These are the figures of the magnetic order that is given, and can change much with that order.", "The remaining notes are on the crystal's structure and ground state.", "r²SCAN+U can choose the wrong magnetic order, or give one to a crystal that really has none."], "caution": "Some of these results are doubtful; see the notes after them.", "values": {"plasma_frequency_eV": 1.18, "rms_fermi_velocity_1e5_m_per_s": 1.88, "resistivity_times_mean_free_path_1e-16_ohm_m2": 70.5, "lowest_plasma_frequency_eV": 0.72, "highest_plasma_frequency_eV": 1.35, "resistivity_times_mean_free_path_along_best_axis_1e-16_ohm_m2": 54.5, "resistivity_times_mean_free_path_along_worst_axis_1e-16_ohm_m2": 171, "spin_polarisation_of_current_percent": 100}, "structure": {"cell": {"a": 4.522, "c": 8.95}, "sites": [["Cr", "2a", 0, 0, 0], ["Rh", "2a", 0, 0, 0.3359], ["Ti", "2a", 0, 0, 0.667], ["O", "4c", 0.1945, 0.1945, 0.1648], ["O", "4c", 0.1952, 0.1952, 0.8361], ["O", "4c", 0.2024, 0.2024, 0.5046]], "relaxed_in": "r²SCAN+U (U = 1 eV on Cr and 1.4 eV on Ti)", "starting_structure": "a calculated one from the Alexandria database"}, "ground_state": {"method": "r²SCAN+U", "program": "dft", "energy_above_hull_meV_per_atom": 53, "magnetic_order": "ferrimagnetic"}, "notes_on_the_results": {"notes": ["The plasma frequency is 1.35 eV in the ab plane and 0.72 along c, with a root mean square of 1.18.", "The resistivity times λ is 54.5 × 10⁻¹⁶ Ω m² in the ab plane and 171 along c, with a harmonic mean of 70.5.", "The mean plasma frequency is 1.18 eV for the majority spin and 0.00 eV for the minority spin, which add in squares. In these sums the two spins have 0.15 and 0.00 states per eV and atom. With one relaxation time, the current's spin polarisation is 100%, in favour of the majority spin.", "In this method it has few carriers, whose number rests on a slight overlap of the bands, so these figures are only rough.", "The remaining notes are on the crystal's structure and ground state.", "The crystal comes out as a metal with its U, which suits insulators: a U favours moments, and an order of charges or orbitals that would open a gap can be missed.", "The ground state leaves out spin–orbit coupling, which is strong on Rh, and can change or remove the moments, and with them the order and any gap."]}, "run_times": {"this_property": ["r²SCAN+U single point with band energies, 12 runs (18 atoms, 486 k-points, spin-polarised): from 31 s (bands at 126 k-points) to 3.1 min (bands at 600 k-points) on 16 vCPUs (AMD EPYC), summing to 18 min.", "BoltzTraP2, band interpolation and Boltzmann transport, 5 runs (18 atoms, 8 bands): from 2 s (50 irreducible k-points) to 23 s (1,800 irreducible k-points) on 4 vCPUs, summing to 38 s.", "Together these used 5.0 vCPU-hours."]}}